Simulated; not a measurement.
{"formula": "Ga5Al3", "space_group": "C2/m", "property": "optical response and colour of a metal", "method": {"name": "r²SCAN", "program": "dft", "known_error": "In our tests on 21 metals, its reflectance near 633 nm missed the measured one by 4 percentage points in the median, but by 19 to 28 in copper, TiN and AuAl₂, and in an earlier test by 38 in VN."}, "notes": ["The spectrum is that of independent particles, without local fields or spin–orbit coupling. The free electrons' damping isn't calculated, but taken as 0.1 eV. The transitions between bands are smeared by 0.1 eV, and their lifetimes, which would smooth peaks and dips, are left out.", "A reflectance is a flat surface's at normal incidence, and the colour is that of its mirror reflection in daylight. They and ε are means over polarisations. The film is free-standing and has that mean ε, and the sunlight is AM1.5G. The sphere is far smaller than the wavelength, and a value for a range is a mean over photon energy.", "The lowest plasmon is taken as the first energy at which ε₁ rises through zero with an ε₂ under 2, or under 5 if that zero is sharp. The strongest peak of energy loss can lie far higher. Over 8 eV ε₁ often grazes zero, so the plasmon can be many eV wide, and another zero could have counted. Its energy hasn't been tested against measurement."], "values": {"unscreened_plasma_energy_of_free_electrons_eV": 11.55, "least_unscreened_plasma_energy_over_polarisations_eV": 11.08, "polarisation_of_plasmon_and_onset": "none, as they are those of the mean ε", "lowest_plasmon_eV": 14.41, "interband_onset_eV": null, "reflectance_percent": {"450 nm": 94, "550 nm": 94, "633 nm": 94, "650 nm": 94}, "permittivity_at_633_nm": {"ε1": -64, "ε2": 18}, "interband_ε2": {"0.5 eV": 219, "0.75 eV": 100, "1 eV": 86, "1.25 eV": 42, "1.5 eV": 39, "2 eV": 15, "3 eV": 4.0, "5 eV": 0.81}, "plasmonic_quality_−ε1/ε2_at_633_nm": 3.6, "colour_CIELAB": {"L*": 98, "a*": 0, "b*": 0, "C*": 0}, "sunlight_absorbed_by_an_opaque_piece_percent": 6, "daylight_through_a_10_nm_film_percent": 7, "width_of_hyperbolic_range_eV": 0.0, "absorption_of_a_small_sphere_in_water_um2_per_um3": {"400 to 700 nm": 1.5, "700 to 1350 nm": 0.51}, "mean_interband_ε2_from_800_to_2500_nm": 84}, "structure": {"cell": {"a": 8.904, "b": 4.14, "c": 8.241, "beta": 117.44}, "sites": [["Ga", "2a", 0, 0, 0], ["Ga", "4i", 0.2476, 0, 0.8706], ["Ga", "4i", 0.2522, 0, 0.3795], ["Al", "2c", 0, 0, 0.5], ["Al", "4i", 0.4984, 0, 0.2489]], "relaxed_in": "r²SCAN", "starting_structure": "a calculated one from the Alexandria database"}, "ground_state": {"method": "r²SCAN", "program": "dft", "energy_above_hull_meV_per_atom": 112, "magnetic_order": "none"}, "notes_on_the_results": {"notes": ["The free electrons' plasma energy is 11.55 eV (11.8 at 20° from c, 11.8 at 19° from b and 11.1 nearly perpendicular to the bc plane). With the transitions between bands, the lowest plasmon lies at 14.41 eV, where the mean ε₁ rises through zero and ε₂, with the free electrons' part, is 0.03.", "The mean ε₂ of the transitions between bands is already over 1 at 0.3 eV, the lowest energy that is looked at, so no onset is given. But it falls under 1 higher up. Counting only energies below 5 eV, it stays there longest from 4.68 eV, and that stretch lasts up to 19 eV, as far as is looked. A clear window, in which it stays under 1 just above the plasmon, is looked for only where the plasmon lies under 5 eV.", "At 633 nm, depending on the polarisation, the reflectance runs from 91 to 95%, a contrast of 4 points.", "The absorption of a small sphere of it in water has no strong, clear peak between 0.5 and 5 eV, but rises to 14 μm² per μm³ by 5 eV. The sphere's plasmon needs ε₁ near −3.5 and a small ε₂.", "The remaining notes are on the crystal's structure and ground state.", "The crystal's relaxation began in space group P-1 with 8 atoms in the primitive cell, and ended within 0.03 Å of the higher symmetry of space group C2/m."]}, "run_times": {"this_property": ["r²SCAN single point with independent-particle optics (8 atoms, 495 k-points, 81 bands, k·p interpolation between the k-points): 1.9 min on 16 vCPUs (AMD EPYC)."]}}